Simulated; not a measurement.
{"material": "amorphous SiO₂/largely crystalline HfO₂ with an oxide layer of 50% Sn and 50% W, at 10.9×10¹⁴ cations/cm²", "family": "thinner and thicker dipole layers between amorphous silica and largely crystalline hafnia", "design": {"dopant": "W", "codopant": "Sn", "share": 50, "cations": 12}, "added_cations_1e14_per_cm2": {"Sn": 5.44, "W": 5.44}, "method": "Learned potentials made this structure. NEP89 quenched the two films, and PET-MAD relaxed them, and then, with every mass set to 25 u, melted the middle of the stack at 5000 K, held it at 3200 K for 4.5 ps, cooled it to 1400 K in 9 ps and then to 100 K, and relaxed it. r²SCAN at 500 eV (PAW, Γ point, dipole correction) then relaxed it for up to 12 steps, towards 0.12 eV/Å. Atoms tagged 0 stayed where the potentials put them, and those tagged 2 moved as one body. The undoped stacks' and crystalline oxides' values were calculated beforehand in the DFT code, with the same PAW files. A threshold shift is the vacuum step of a blank, which is the same stack with a layer of HfO₂, less this stack's. The blank's layer has as many cations as this one. What HSE06 adds to the blank is taken from a blank with eight. No cell was tested for whether bonds still join the silica to the hafnia.", "check_against_measurements": "At this dose the method failed its check. With La, Al and Y, mean shifts from the blank were 0.37 V off, where predicting no shift gives 0.29, though the three came out in the measured order. From the stack with no layer, which wasn't the check's zero, they were 0.20 V off. The measured values were interpolated or scaled from other doses, and the other elements and quantities are unchecked at this one. No measured shift was compared for Sn. No measured shift was compared for W.", "limits": "There is no silicon channel, gate metal or fixed charge, and the layer was put at the interface by hand. The potentials have no explicit long-range electrostatics. PET-MAD's energies favour large dipoles more than r²SCAN's do, so it probably exaggerates differences between layers. The slab's free faces can set its gap. The melt's height is fixed by an assumed volume for each oxide, which the added thickness mostly repeats.", "note": "This is one small glass. Its step scatters from glass to glass by 0.6 to 1.2 V, depending on the layer, so only the mean of many is a prediction. A state's shares are as the DFT code divides it among the atoms, and another division would give other shares.", "zero_of_the_shifts": "The blank only adds HfO₂ to HfO₂, which should shift nothing, yet its vacuum step lies 0.41 ± 0.05 V from that of the stack with no layer, for an unknown cause. So the zero of these shifts is unsure by about that much, and those from the blank were mostly more negative than the measured ones.", "threshold_shift_of_all_cells_V": {"mean": -0.424, "standard_error": 0.084, "cells": 115, "mean_from_the_stack_with_no_layer": -0.031}, "r2SCAN": {"vacuum_step_hafnia_less_silica_eV": -1.931, "slab_gap_eV": 3.463, "highest_filled_state_shares": {"Si": 0.01, "O": 0.95, "Hf": 0.0, "W": 0.02, "Sn": 0.01}, "lowest_empty_state_shares": {"Si": 0.02, "O": 0.55, "Hf": 0.01, "W": 0.11, "Sn": 0.31}, "threshold_shift_V": 0.134, "largest_force_left_eV_per_angstrom": 0.119, "dopants": {"Sn": {"effective_coordination_number": 4.69, "oxygen_bond_angstrom": 2.013, "share_of_its_oxygens_on_Si": 0.19, "share_of_its_oxygens_on_Hf": 0.42}, "W": {"effective_coordination_number": 4.6, "oxygen_bond_angstrom": 1.839, "share_of_its_oxygens_on_Si": 0.07, "share_of_its_oxygens_on_Hf": 0.43}}, "Si_O_Si_bridges": 44, "oxygens_on_one_Si": 8, "O_O_bonds": 0}, "structure_from_the_learned_potentials": {"cell_angstrom": [10.5, 10.5, 32.0], "elements": "Si O Si O O O O Si Si Si O Si Si O O O O O Si O O O Si Si O O Si O O Si Si O Si O O O O O Si O O Si O O O O O Si Si O O O O Si Si O O O O O O Si Si O O O O Si O Si O O O Hf Hf O Hf Hf O Hf Hf O O O O O O O O O Hf Hf Hf O O O O O O O Hf Hf Hf Hf O O O O Hf O O O Hf O O Hf O O O O O Hf O O O O O Hf O O O O Hf O Hf Hf Hf Hf O O O O O Hf O O O O O O O O O O W O Sn O Sn O W O O O O O O W O Sn W O Sn O W O Sn O O O W O O O Sn O", "tags": "111110010000110110011101010101100001001110000101001011000001110010111011222111211211211111222111121211121212111112122212112122121112111112111221111111111111111111111111111111111111111111", "positions_angstrom": [[7.209, 6.941, 9.797], [8.779, 0.002, 12.819], [1.23, 4.208, 10.461], [3.35, 1.358, 12.029], [7.164, 0.247, 9.756], [4.228, 0.771, 5.988], [3.615, 0.023, 8.342], [10.211, 6.702, 10.075], [8.544, 1.323, 6.104], [1.654, 8.799, 6.608], [7.317, 7.693, 6.085], [6.32, 3.353, 6.14], [6.484, 5.346, 12.405], [7.087, 3.186, 9.964], [10.498, 6.438, 8.529], [4.921, 5.124, 12.699], [7.152, 6.236, 13.557], [3.289, 8.769, 6.439], [4.272, 9.977, 6.957], [8.723, 7.254, 10.27], [0.639, 0.7, 12.243], [7.084, 8.841, 18.015], [1.027, 1.058, 5.819], [5.708, 3.182, 9.122], [3.034, 5.487, 8.005], [4.652, 2.19, 9.851], [7.544, 6.204, 6.727], [0.722, 7.748, 10.725], [8.376, 9.32, 7.968], [4.747, 1.29, 11.207], [7.361, 2.706, 11.494], [3.107, 3.1, 7.114], [0.102, 6.146, 6.949], [7.594, 2.522, 5.555], [7.888, 10.376, 5.688], [8.876, 2.15, 11.549], [9.104, 5.886, 6.42], [1.35, 9.315, 8.15], [2.103, 0.369, 11.632], [9.637, 0.135, 10.089], [10.482, 5.224, 10.69], [2.081, 4.222, 7.649], [1.308, 1.248, 7.424], [0.946, 4.78, 6.642], [2.177, 1.953, 5.041], [1.126, 3.304, 11.778], [8.712, 1.345, 7.748], [6.353, 9.567, 10.558], [7.343, 9.203, 6.688], [6.665, 4.953, 6.147], [6.123, 1.731, 11.968], [1.139, 9.95, 5.561], [6.32, 8.272, 9.62], [3.729, 5.595, 9.479], [8.544, 0.18, 8.872], [5.803, 9.532, 7.08], [6.145, 2.661, 7.618], [0.892, 7.412, 6.299], [7.179, 6.339, 8.306], [7.305, 3.965, 12.467], [1.307, 3.606, 8.965], [9.633, 0.718, 11.651], [2.012, 0.276, 8.536], [4.918, 3.121, 5.303], [2.644, 5.032, 10.58], [10.025, 1.533, 5.459], [1.842, 0.671, 10.05], [7.834, 9.288, 13.271], [5.03, 4.661, 9.25], [3.613, 2.255, 5.814], [3.862, 7.104, 10.087], [6.966, 8.992, 11.938], [2.104, 9.761, 25.11], [9.11, 8.09, 26.241], [0.371, 5.653, 24.632], [6.991, 10.066, 20.105], [9.118, 2.788, 24.05], [6.009, 8.205, 15.896], [9.119, 4.664, 25.138], [5.707, 3.239, 19.206], [3.874, 5.799, 20.771], [7.36, 6.845, 26.368], [7.776, 7.234, 15.864], [7.358, 3.742, 23.537], [5.608, 1.698, 25.815], [4.67, 7.339, 14.692], [2.07, 10.042, 21.422], [5.265, 6.483, 17.048], [2.132, 2.014, 22.004], [7.511, 1.219, 23.842], [3.851, 0.362, 25.648], [7.352, 0.362, 25.659], [5.607, 8.098, 26.234], [2.732, 4.002, 14.121], [3.894, 3.741, 23.573], [8.672, 7.362, 20.731], [4.009, 4.533, 18.922], [3.862, 9.284, 26.951], [4.08, 9.203, 22.621], [9.11, 1.694, 25.831], [0.44, 0.584, 21.878], [8.66, 8.997, 19.34], [5.678, 8.016, 22.586], [3.871, 5.657, 24.631], [5.552, 4.512, 21.033], [2.109, 1.698, 25.813], [7.386, 6.454, 22.788], [2.099, 7.191, 24.434], [7.256, 5.695, 20.876], [3.765, 1.197, 23.81], [0.344, 9.157, 22.958], [7.306, 9.21, 22.674], [2.13, 2.778, 24.004], [5.621, 4.67, 25.128], [9.304, 9.989, 21.136], [0.35, 0.36, 25.658], [5.601, 7.19, 24.428], [3.86, 6.843, 26.371], [0.577, 3.542, 15.159], [0.356, 9.28, 26.959], [5.651, 1.471, 22.167], [7.482, 0.708, 21.768], [7.35, 9.283, 26.959], [0.121, 6.508, 22.589], [2.12, 4.668, 25.129], [0.361, 6.839, 26.377], [4.831, 9.381, 17.142], [7.375, 5.654, 24.63], [0.367, 3.765, 23.601], [0.445, 8.917, 16.567], [3.988, 2.159, 20.129], [5.609, 9.763, 25.099], [3.773, 0.701, 21.677], [3.924, 6.478, 22.714], [0.394, 6.214, 20.394], [9.15, 8.107, 22.597], [5.612, 2.716, 23.974], [2.106, 8.093, 26.239], [10.382, 6.485, 15.469], [0.462, 1.965, 20.071], [0.365, 1.23, 23.821], [9.113, 7.187, 24.433], [9.104, 9.757, 25.113], [2.185, 8.28, 22.588], [4.432, 9.966, 19.981], [6.855, 9.431, 14.543], [3.36, 4.608, 16.343], [2.194, 6.342, 13.07], [5.762, 7.106, 20.814], [1.164, 5.611, 18.61], [2.02, 2.963, 17.855], [9.505, 0.076, 18.388], [9.166, 1.984, 22.003], [5.738, 1.258, 18.29], [8.066, 4.476, 17.338], [9.291, 4.777, 20.721], [2.49, 7.526, 11.478], [6.43, 3.558, 17.289], [9.218, 2.913, 20.056], [4.916, 10.214, 10.84], [3.677, 6.042, 17.652], [8.294, 4.713, 15.583], [1.922, 0.001, 18.505], [7.082, 4.916, 19.052], [10.443, 7.906, 19.09], [6.608, 5.999, 10.936], [9.017, 5.968, 17.838], [2.165, 3.035, 16.025], [2.073, 7.216, 20.985], [2.219, 2.997, 19.84], [5.614, 10.047, 18.652], [3.204, 1.799, 15.496], [3.794, 5.678, 14.206], [0.782, 1.326, 16.292], [8.796, 6.488, 14.51], [9.681, 5.365, 13.285], [0.407, 6.973, 17.32], [2.452, 7.038, 16.777], [3.74, 7.015, 19.177], [2.56, 9.376, 12.051], [0.584, 10.491, 17.429], [7.337, 2.304, 20.208], [9.155, 3.194, 18.019], [2.062, 4.687, 20.865], [0.902, 4.445, 13.388], [8.938, 8.098, 13.604]]}, "structure_after_r2SCAN": {"cell_angstrom": [10.5, 10.5, 32.0], "elements": "Si O Si O O O O Si Si Si O Si Si O O O O O Si O O O Si Si O O Si O O Si Si O Si O O O O O Si O O Si O O O O O Si Si O O O O Si Si O O O O O O Si Si O O O O Si O Si O O O Hf Hf O Hf Hf O Hf Hf O O O O O O O O O Hf Hf Hf O O O O O O O Hf Hf Hf Hf O O O O Hf O O O Hf O O Hf O O O O O Hf O O O O O Hf O O O O Hf O Hf Hf Hf Hf O O O O O Hf O O O O O O O O O O W O Sn O Sn O W O O O O O O W O Sn W O Sn O W O Sn O O O W O O O Sn O", "tags": "111110010000110110011101010101100001001110000101001011000001110010111011222111211211211111222111121211121212111112122212112122121112111112111221111111111111111111111111111111111111111111", "positions_angstrom": [[7.258, 6.974, 9.785], [8.811, 0.209, 12.768], [1.263, 4.282, 10.515], [3.406, 1.421, 12.034], [7.191, 0.273, 9.777], [4.228, 0.771, 5.988], [3.615, 0.023, 8.342], [10.237, 6.718, 10.073], [8.544, 1.323, 6.104], [1.654, 8.799, 6.608], [7.317, 7.693, 6.085], [6.32, 3.353, 6.14], [6.675, 5.451, 12.443], [7.103, 3.277, 9.945], [10.498, 6.438, 8.529], [5.12, 5.346, 12.815], [7.437, 6.339, 13.54], [3.289, 8.769, 6.439], [4.272, 9.977, 6.957], [8.768, 7.324, 10.243], [0.691, 0.818, 12.204], [7.414, 9.275, 18.164], [1.027, 1.058, 5.819], [5.721, 3.217, 9.115], [3.034, 5.487, 8.005], [4.696, 2.204, 9.852], [7.544, 6.204, 6.727], [0.77, 7.745, 10.726], [8.376, 9.32, 7.968], [4.814, 1.341, 11.226], [7.431, 2.798, 11.46], [3.107, 3.1, 7.114], [0.102, 6.146, 6.949], [7.594, 2.522, 5.555], [7.888, 10.376, 5.688], [8.959, 2.27, 11.408], [9.104, 5.886, 6.42], [1.35, 9.315, 8.15], [2.153, 0.451, 11.61], [9.674, 0.163, 10.06], [10.464, 5.237, 10.698], [2.081, 4.222, 7.649], [1.308, 1.248, 7.424], [0.946, 4.78, 6.642], [2.177, 1.953, 5.041], [1.268, 3.466, 11.903], [8.712, 1.345, 7.748], [6.406, 9.598, 10.605], [7.343, 9.203, 6.688], [6.665, 4.953, 6.147], [6.198, 1.821, 11.956], [1.139, 9.95, 5.561], [6.356, 8.301, 9.671], [3.745, 5.65, 9.455], [8.544, 0.18, 8.872], [5.803, 9.532, 7.08], [6.145, 2.661, 7.618], [0.892, 7.412, 6.299], [7.179, 6.339, 8.306], [7.42, 4.029, 12.479], [1.371, 3.645, 9.027], [9.698, 0.839, 11.58], [2.012, 0.276, 8.536], [4.918, 3.121, 5.303], [2.643, 5.186, 10.598], [10.025, 1.533, 5.459], [1.88, 0.742, 10.033], [7.936, 9.478, 13.278], [5.027, 4.688, 9.26], [3.613, 2.255, 5.814], [3.912, 7.176, 10.014], [7.045, 9.064, 11.994], [2.415, 10.313, 25.229], [9.421, 8.642, 26.36], [0.682, 6.205, 24.751], [7.316, 10.563, 20.228], [9.429, 3.335, 24.175], [6.203, 8.535, 15.98], [9.431, 5.216, 25.257], [5.999, 3.685, 19.347], [4.168, 6.306, 20.887], [7.672, 7.397, 26.487], [7.899, 7.471, 15.866], [7.67, 4.289, 23.659], [5.919, 2.25, 25.934], [4.891, 7.633, 14.777], [2.393, 10.576, 21.55], [5.504, 6.859, 17.18], [2.446, 2.552, 22.128], [7.822, 1.762, 23.961], [4.162, 0.914, 25.766], [7.663, 0.914, 25.778], [5.919, 8.65, 26.353], [3.0, 4.264, 14.249], [4.205, 4.295, 23.698], [8.984, 7.87, 20.854], [4.252, 4.97, 19.066], [4.174, 9.836, 27.07], [4.405, 9.738, 22.765], [9.422, 2.246, 25.95], [0.758, 1.106, 22.004], [8.97, 9.492, 19.461], [5.991, 8.532, 22.688], [4.182, 6.208, 24.75], [5.84, 5.012, 21.163], [2.421, 2.25, 25.932], [7.673, 6.979, 22.894], [2.41, 7.743, 24.553], [7.538, 6.196, 20.978], [4.087, 1.751, 23.934], [0.666, 9.673, 23.073], [7.609, 9.732, 22.798], [2.445, 3.322, 24.125], [5.932, 5.222, 25.246], [9.62, 10.508, 21.27], [0.661, 0.912, 25.777], [5.912, 7.742, 24.547], [4.171, 7.395, 26.49], [0.862, 3.85, 15.29], [0.667, 9.832, 27.078], [5.968, 2.003, 22.275], [7.79, 1.222, 21.885], [7.661, 9.835, 27.078], [0.406, 7.014, 22.708], [2.431, 5.22, 25.248], [0.672, 7.391, 26.496], [5.14, 9.773, 17.296], [7.687, 6.206, 24.749], [0.679, 4.302, 23.74], [0.683, 9.276, 16.628], [4.277, 2.638, 20.239], [5.92, 10.315, 25.218], [4.09, 1.225, 21.802], [4.233, 7.021, 22.824], [0.697, 6.716, 20.514], [9.463, 8.633, 22.708], [5.923, 3.261, 24.092], [2.418, 8.645, 26.358], [10.574, 6.867, 15.536], [0.784, 2.478, 20.197], [0.674, 1.76, 23.94], [9.424, 7.739, 24.552], [9.415, 10.309, 25.232], [2.514, 8.814, 22.699], [4.762, 10.443, 20.137], [7.018, 9.696, 14.577], [3.612, 4.987, 16.456], [2.408, 6.535, 13.118], [6.055, 7.616, 20.909], [1.417, 6.025, 18.73], [2.305, 3.337, 17.982], [9.854, 0.533, 18.496], [9.479, 2.516, 22.121], [6.036, 1.692, 18.418], [8.337, 4.894, 17.452], [9.58, 5.283, 20.834], [2.562, 7.602, 11.421], [6.695, 3.997, 17.431], [9.536, 3.418, 20.183], [4.977, 10.255, 10.906], [3.898, 6.437, 17.752], [8.602, 5.005, 15.696], [2.244, 0.285, 18.572], [7.359, 5.381, 19.172], [10.729, 8.339, 19.163], [6.703, 6.026, 10.941], [9.259, 6.418, 17.918], [2.472, 3.356, 16.144], [2.364, 7.735, 21.11], [2.53, 3.533, 19.938], [5.923, 10.48, 18.785], [3.598, 2.175, 15.667], [4.026, 5.967, 14.29], [1.168, 1.654, 16.36], [9.006, 6.736, 14.552], [9.971, 5.629, 13.375], [0.621, 7.346, 17.392], [2.667, 7.404, 16.859], [3.984, 7.45, 19.257], [2.583, 9.446, 12.005], [0.902, 10.836, 17.51], [7.65, 2.8, 20.326], [9.447, 3.647, 18.157], [2.352, 5.2, 21.003], [1.168, 4.664, 13.478], [9.083, 8.339, 13.634]]}, "run_times": ["melt and quench of 2 cells with the learned potential PET-MAD, 64 runs (186 atoms): 2,515 to 9,291 s each on 4 vCPUs (AMD EPYC, Intel Xeon).", "r²SCAN relaxation, 127 runs (186 atoms): 167 to 864 s each on 16 vCPUs (AMD EPYC, Intel Xeon).", "HSE06 single point, 4 runs (186 atoms): 613 to 890 s each on 16 vCPUs (AMD EPYC)."]}